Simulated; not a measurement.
{"formula": "MgTi2O5", "space_group": "Cmcm", "property": "band gap under pressure", "method": {"name": "r²SCAN, from cells of slightly less and more volume with the shape and atoms relaxed, at 0 K", "program": "dft", "known_error": "In our tests of r²SCAN on nine mostly stiff crystals without moments, the gap's dE/d ln V was on average 1.0 eV from the measured one and its dE/dP 7 meV per GPa, though a soft crystal's error per GPa can be many times that."}, "notes": ["The remaining notes are on the crystal's structure and ground state.", "In a wide-gap oxide of Ti, V, Nb, Ta, Mo or W, the gap in r²SCAN is typically 0 to 15% below the measured edge of absorption, by our tests."], "values": {"gap_slope_with_pressure_meV_per_GPa": 8.5, "gap_slope_with_log_volume_eV": -1.49, "least_direct_gap_slope_with_log_volume_eV": -1.64, "hydrostatic_bulk_modulus_GPa": 176}, "measured": ["The measured bulk modulus is 167 GPa, from compression to 8 GPa, on a single crystal (quoted by He et al., 2016).", "Crystals usually soften as they warm, so a modulus that is measured at room temperature tends to lie below the true one at 0 K.", "Measured: bulk modulus 158 GPa (karrooite (pseudobrookite type), disordered cations, K' fixed at 4, high-pressure X-ray diffraction).", "Measured: bulk modulus 158 GPa (karrooite, pseudobrookite type, disordered cations, isothermal, K' fixed at 4, high-pressure X-ray diffraction)."], "structure": {"cell": {"a": 3.728, "b": 9.724, "c": 10.015}, "sites": [["Mg", "4c", 0, 0.196, 0.25], ["Ti", "8f", 0, 0.1328, 0.5672], ["O", "4c", 0, 0.7833, 0.25], ["O", "8f", 0, 0.0465, 0.113], ["O", "8f", 0, 0.3137, 0.0623]], "relaxed_in": "r²SCAN", "starting_structure": "a calculated one from the Materials Project"}, "ground_state": {"method": "r²SCAN", "program": "dft", "energy_above_hull_meV_per_atom": 0, "band_gap_eV": 3.26, "magnetic_order": "none"}, "notes_on_the_results": {"notes": ["With 2% less and more volume (steps of 0.02 in ln V), and the shape and atoms relaxed, the pressure changes by +3.66 and −3.37 GPa, which is a bulk modulus of 176 GPa. Each 1% of volume changes a by 0.22%, b by 0.33% and c by 0.45%.", "The r²SCAN gap changes by +29 meV when squeezed and by −30 meV when stretched, so dE/d ln V is −1.49 eV and dE/dP is 8.5 meV per GPa.", "The least direct gap changes by +32 meV when squeezed and by −33 meV when stretched, so its dE/d ln V is −1.64 eV and its dE/dP is 9.3 meV per GPa."]}, "run_times": {"this_property": ["r²SCAN relaxation in a fixed cell, 6 runs (16 atoms, 240 k-points): from 15 s (2 steps) to 66 s (6 steps) on 16 vCPUs (Intel Xeon), summing to 3.5 min.", "r²SCAN single point with band energies, 3 runs (16 atoms, 48 k-points): from 25 s to 27 s (both of those: bands at 44 k-points) on 4 vCPUs (Intel Xeon), summing to 78 s.", "Together these used 62 vCPU-minutes."]}}